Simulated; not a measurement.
{"formula": "CrO(PO4)", "space_group": "Cc", "property": "magnetic ordering temperature, exchange couplings and magnons", "method": {"name": "r²SCAN+U (U = 1 eV on Cr) fit to collinear orders' energies, with a classical Monte Carlo", "program": "The DFT code and UppASD 6.0.2", "known_error": "On oxides and fluorides with a U it was mostly too low, and came within a quarter of the measured ordering temperature for 7 of 9 in our first test but only 1 of 11 in a second, where it gave 0.1 to 2 times the measured one, and it was far too high for a ferromagnetic iodide."}, "notes": ["The couplings are from the energies of collinear orders, with the relaxed crystal held. 15 runs were made, in cells of up to 28 atoms. The k-meshes have 24 to 48 points.", "The magnons are from linear spin-wave theory without anisotropy.", "The Curie–Weiss temperature is much rougher than an ordering temperature, and can have the wrong sign where couplings compete.", "A coupling's neighbours are the number of such pairs that an atom of its first site has, on average.", "With the same couplings, quantum spins S would have mean-field and Curie–Weiss temperatures (S + 1)/S times as large as these classical ones.", "With a U the couplings and magnons may still be too strong. Classical spins order too low, which can hide that in the temperature.", "The remaining notes are on the crystal's structure and ground state.", "In our tests on oxides, the gap in r²SCAN with a U missed measured ones by 0.5 eV on average, and was about as often too wide as too narrow.", "r²SCAN+U can choose the wrong magnetic order, or give one to a crystal that really has none."], "caution": "The crystal's structure or ground state is in some doubt; see the notes after the results.", "structure": {"cell": {"a": 7.088, "b": 6.885, "c": 7.765, "beta": 100.59}, "sites": [["Cr", "4a", 0, 0.2072, 0], ["P", "4a", 0.2094, 0.4602, 0.7235], ["O", "4a", 0.0266, 0.424, 0.1466], ["O", "4a", 0.1308, 0.0506, 0.097], ["O", "4a", 0.1658, 0.3313, 0.8702], ["O", "4a", 0.2708, 0.335, 0.5798], ["O", "4a", 0.3748, 0.3958, 0.2876]], "relaxed_in": "r²SCAN+U (U = 1 eV on Cr)", "starting_structure": "a calculated one from the Alexandria database"}, "values": {"neel_temperature_K": 8.9, "mean_field_temperature_K": 17, "curie_weiss_temperature_K": -13, "model_keeps_the_order": true, "magnon_bandwidth_meV": 10, "fastest_magnon_speed_km_per_s": 4.6, "slowest_magnon_speed_km_per_s": 2.0, "mean_spins_with_what_they_induce_μB": {"Cr": 1.0}, "chief_couplings": [{"pair": "Cr–Cr", "distance_Å": 4.79, "neighbours": 2, "spins": "opposed", "J_meV": 0.06}, {"pair": "Cr–Cr", "distance_Å": 4.82, "neighbours": 2, "spins": "parallel", "J_meV": 0.28}, {"pair": "Cr–Cr", "distance_Å": 4.94, "neighbours": 2, "spins": "opposed", "J_meV": -1.81}, {"pair": "Cr–Cr", "distance_Å": 4.94, "neighbours": 2, "spins": "opposed", "J_meV": 0.12}, {"pair": "Cr–Cr", "distance_Å": 5.6, "neighbours": 2, "spins": "parallel", "J_meV": -0.03}, {"pair": "Cr–Cr", "distance_Å": 5.75, "neighbours": 2, "spins": "opposed", "J_meV": -0.33}, {"pair": "Cr–Cr", "distance_Å": 6.89, "neighbours": 2, "spins": "parallel", "J_meV": 0.0}]}, "ground_state": {"method": "r²SCAN+U", "program": "dft", "energy_above_hull_meV_per_atom": 42, "magnetic_order": "antiferromagnetic"}, "notes_on_the_results": {"notes": ["They are fitted to E = −Σ J e·e over pairs of unit vectors, so a positive J favours parallel spins. There are 7 couplings, out to 6.9 Å, which take in those of longer bonds. The fit misses the energies by 0.00 meV per spin, where those energies span 4.0 meV per spin.", "All of one atom's couplings add up to: Cr +4.42 meV. In such a sum each counts as positive where it favours this order. In the model, parallel spins lie 3.9 meV per spin above this order, with the structure held.", "In the model this order is stable against every small turn, so no spiral, canting or other order lies lower.", "The remaining notes are on the crystal's structure and ground state.", "Another structure of this formula, one from the Materials Project in space group P4/n, lies 15 meV per atom below the crystal."]}, "run_times": {"this_property": ["r²SCAN+U single point, 13 runs (28 atoms, spin-polarised): from 10 s to 31 s (both of those: 24 k-points) on 16 vCPUs (Intel Xeon), summing to 4.6 min.", "r²SCAN+U single point, 2 runs (14 atoms, 48 k-points, spin-polarised): 25 to 33 s each on 4 vCPUs (Intel Xeon).", "UppASD, classical Heisenberg Monte Carlo temperature scan with the model's ground state and spin waves (4 spins and 28 couplings per cell, supercells of some thousands of spins): 29 s on 16 vCPUs (AMD EPYC).", "Together these used 85 vCPU-minutes."]}}